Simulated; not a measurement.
{"material": "amorphous Ca₀.₈Si₀.₂O₁.₂ on monolayer WSe₂", "family": "amorphous insulators on monolayer channels", "design": {"channel": "WSe2", "host": "Ca", "guest": "Si", "share": 0.2, "nitrogen": 0}, "what": "one periodic stack of amorphous Ca₀.₈Si₀.₂O₁.₂ and monolayer WSe₂, with two interfaces", "formula": "Ca48W12H8O76Se24Si12", "method": "A stack is periodic, with one perfect trigonal prismatic sheet of 12 formula units between the two faces of a film of the insulator. The film was melted and quenched alone by the learned potential PET-MAD, with every mass set to 25 u, and four hydrogens on each face, which extra anions balance (two H₂O in an oxide). Restraints kept it within 21 Å, the anions apart, and each hydrogen on an anion near its face. That potential, with D3's dispersion, laid the sheet on the film and set the stack's height. Then r²SCAN+rVV10 relaxed its atoms for up to about eight steps at Γ, and r²SCAN at one other k-point lined up the sheet and the film's middle by the potentials at their atoms. The insulator's edges are medians over 6 cells of the glass alone, which PET-MAD quenched and r²SCAN relaxed. They are from PBE0 with 1/ε∞ of exact exchange, in one snapshot of PET-MAD's zero-point and 300 K vibrations. The sheet is cut from the 2H crystal, as r²SCAN+rVV10 relaxes that. Its edges are the free sheet's in HSE06, each moved as spin–orbit coupling moves r²SCAN's. The code is our DFT code, but for the crystal, the spin–orbit shifts and the glass's ε∞, which are VASP's.", "check_against_measurements": {"summary": "This method failed its check, against 20 barriers for holes by photoemission on MoS₂ and WS₂ of one or more layers. A change of insulator was 1.31 eV off (root mean square), where 0.5 was allowed and predicting no change gives 1.28. The values were 1.0 eV off, and the worst, one each of TiO₂ and ZnO, 2.5 eV. Three changes of channel on silica were 0.95 eV off, against 0.57. Six conduction edges by internal photoemission were from 0.4 eV too low to 1.4 eV too high. These figures are from before hydrogen was tethered to the anions in the melt. The channel's gap, which the barrier for electrons subtracts, is unchecked, as are the density, the permittivity and the bonds.", "properties": {}}, "caveats": ["The barriers rest on the dipoles of the film's faces, which the potential and the assumed amount of hydrogen set, and the standard errors leave that out. The potential feels no long-range field, and nothing keeps a film unpolarised. So a stack's barriers are for the film's middle, between faces whose own can differ by 2 eV. An insulator that is grown on a sheet may meet it quite differently, and its screening of the sheet's gap isn't included.", "A stack has a gap if r²SCAN gives it over 0.3 eV at its one k-point. The others are averaged in, and the mean is unsound if they are the majority.", "By our own rule, a cell is partly crystallised if its cations' strongest Bragg peak is over half a perfect crystal's. Glassy ones have 0.15 to 0.4 of it, and some lie between.", "The hybrid's gaps of these glasses can miss those of real films by about 2 eV either way. Silica's is 9.9 eV against a measured 8.9 (Afanas'ev and Stesmans, 2000).", "The quick quench leaves defects in some films, such as molecules of water, or silicon with under four anions."], "this_stack": {"electron_barrier_ev": 2.895, "hole_barrier_ev": 1.259, "r2scan_gap_at_one_k_point_ev": 1.4}, "mean_of_all_stacks": {"electron_barrier_ev": 2.798, "hole_barrier_ev": 1.356, "percent_with_a_gap": 100.0}, "partly_crystallised": false, "strongest_bragg_peak_of_the_cations": 0.273, "closest_pair_across_without_hydrogen": {"atoms": "Se–O", "angstrom": 3.04}, "hydrogens_on_no_anion": 0, "oxygens_with_two_or_more_hydrogens": 0, "silicons_with_under_four_anions": 0, "quench_ps": 15.3, "structure_from_learned_potential": {"lattice_angstrom": [[11.424, 0.0, 0.0], [-5.712, 9.894, 0.0], [0.0, 0.0, 25.864]], "sites_fractional": [["W", 0.1767, 0.6699, 0.0629], ["Se", 0.8405, 0.3353, 0.999], ["Se", 0.8416, 0.3353, 0.1274], ["W", 0.3416, 0.0018, 0.0632], ["Se", 0.0079, 0.6692, 0.0005], ["Se", 0.0075, 0.6692, 0.1262], ["W", 0.1713, 0.1657, 0.0628], ["Se", 0.8412, 0.8355, 0.9983], ["Se", 0.8398, 0.8352, 0.1276], ["W", 0.3414, 0.5022, 0.0617], ["Se", 0.0069, 0.1681, 0.9983], ["Se", 0.0073, 0.1685, 0.1274], ["W", 0.5075, 0.8361, 0.0624], ["Se", 0.1738, 0.5022, 0.998], ["Se", 0.1767, 0.5024, 0.1258], ["W", 0.5088, 0.3333, 0.0627], ["Se", 0.1746, 0.0007, 0.9986], ["Se", 0.1743, 0.002, 0.1276], ["W", 0.6747, 0.6688, 0.0627], ["Se", 0.3401, 0.3317, 0.9992], ["Se", 0.3404, 0.3336, 0.1255], ["W", 0.8408, 0.002, 0.0629], ["Se", 0.5088, 0.6698, 0.9982], ["Se", 0.5071, 0.6683, 0.1263], ["W", 0.6735, 0.168, 0.0635], ["Se", 0.341, 0.8359, 0.9982], ["Se", 0.3417, 0.8355, 0.1275], ["W", 0.8388, 0.5011, 0.0632], ["Se", 0.5088, 0.1668, 0.9989], ["Se", 0.5071, 0.1681, 0.128], ["W", 0.007, 0.8371, 0.0633], ["Se", 0.6739, 0.5013, 0.9984], ["Se", 0.6721, 0.5011, 0.127], ["W", 0.0082, 0.3348, 0.0627], ["Se", 0.6747, 0.0033, 0.9985], ["Se", 0.6736, 0.001, 0.1274], ["O", 0.4156, 0.1657, 0.8916], ["O", 0.3844, 0.8277, 0.5451], ["O", 0.1355, 0.8779, 0.6338], ["O", 0.329, 0.1223, 0.573], ["O", 0.4122, 0.5902, 0.5024], ["Si", 0.0606, 0.2476, 0.8256], ["O", 0.5813, 0.8461, 0.8698], ["O", 0.0769, 0.292, 0.3623], ["Ca", 0.8445, 0.0275, 0.7034], ["O", 0.7507, 0.1628, 0.6904], ["Ca", 0.252, 0.2165, 0.8831], ["Ca", 0.8121, 0.6143, 0.3384], ["Ca", 0.0017, 0.5414, 0.4876], ["Ca", 0.4889, 0.9361, 0.345], ["O", 0.6282, 0.4452, 0.6371], ["O", 0.0912, 0.3872, 0.8533], ["Si", 0.6103, 0.0466, 0.6658], ["Ca", 0.932, 0.4325, 0.8725], ["O", 0.5174, 0.7849, 0.2957], ["Ca", 0.5584, 0.2648, 0.5673], ["Si", 0.3394, 0.1183, 0.291], ["O", 0.1843, 0.2987, 0.58], ["Ca", 0.1537, 0.2684, 0.7161], ["O", 0.4762, 0.987, 0.7025], ["O", 0.2105, 0.2908, 0.8012], ["Ca", 0.3013, 0.6374, 0.2634], ["Ca", 0.7822, 0.0419, 0.8464], ["Ca", 0.3431, 0.929, 0.6214], ["Ca", 0.0851, 0.97, 0.3839], ["O", 0.7621, 0.229, 0.8435], ["O", 0.8797, 0.9473, 0.3988], ["Ca", 0.0609, 0.598, 0.3681], ["Ca", 0.6785, 0.7555, 0.6195], ["O", 0.899, 0.5419, 0.6582], ["O", 0.357, 0.2957, 0.691], ["Ca", 0.287, 0.9554, 0.5049], ["O", 0.5126, 0.7574, 0.3959], ["O", 0.2469, 0.9672, 0.2652], ["Si", 0.0682, 0.3044, 0.545], ["O", 0.4638, 0.1166, 0.3208], ["O", 0.0407, 0.7854, 0.3252], ["Ca", 0.2477, 0.2074, 0.5075], ["Ca", 0.8503, 0.3089, 0.7583], ["O", 0.9453, 0.1775, 0.7803], ["O", 0.6208, 0.9168, 0.6449], ["O", 0.7877, 0.7998, 0.8139], ["Si", 0.4948, 0.5119, 0.4901], ["Si", 0.679, 0.7709, 0.7675], ["O", 0.637, 0.3828, 0.7595], ["O", 0.0249, 0.0115, 0.5372], ["Ca", 0.4131, 0.2118, 0.3975], ["Ca", 0.7804, 0.9303, 0.318], ["O", 0.7132, 0.518, 0.868], ["O", 0.6896, 0.0377, 0.4618], ["Ca", 0.9069, 0.1516, 0.4181], ["O", 0.079, 0.7481, 0.5171], ["O", 0.4907, 0.4118, 0.5357], ["O", 0.2486, 0.6979, 0.6456], ["O", 0.0868, 0.2841, 0.4841], ["O", 0.4399, 0.0913, 0.8001], ["Si", 0.8988, 0.0117, 0.5649], ["O", 0.3799, 0.5328, 0.3359], ["O", 0.0211, 0.7756, 0.759], ["Ca", 0.3663, 0.745, 0.4595], ["O", 0.2959, 0.6964, 0.77], ["Ca", 0.6948, 0.8333, 0.4475], ["O", 0.3654, 0.4857, 0.2356], ["Si", 0.5138, 0.6831, 0.3418], ["O", 0.0881, 0.4205, 0.246], ["Si", 0.3472, 0.0345, 0.8532], ["O", 0.8923, 0.4411, 0.3133], ["Ca", 0.1479, 0.0722, 0.6224], ["O", 0.5369, 0.6319, 0.7818], ["O", 0.1695, 0.5797, 0.4347], ["Ca", 0.314, 0.6145, 0.5796], ["O", 0.663, 0.9042, 0.7618], ["O", 0.7432, 0.0989, 0.3393], ["O", 0.8299, 0.6812, 0.5984], ["O", 0.0165, 0.1234, 0.8662], ["O", 0.1932, 0.0023, 0.8447], ["O", 0.7998, 0.4411, 0.5675], ["O", 0.4618, 0.6022, 0.64], ["Ca", 0.9002, 0.7699, 0.5157], ["O", 0.9674, 0.5152, 0.7921], ["Ca", 0.3042, 0.5281, 0.8152], ["Ca", 0.6067, 0.9818, 0.5516], ["O", 0.6122, 0.4146, 0.3538], ["O", 0.9743, 0.0947, 0.2707], ["Ca", 0.072, 0.6836, 0.5981], ["O", 0.2649, 0.7776, 0.3263], ["Ca", 0.6167, 0.6555, 0.8728], ["Ca", 0.6046, 0.2916, 0.8413], ["Ca", 0.4256, 0.7391, 0.6942], ["Ca", 0.6839, 0.2698, 0.3374], ["O", 0.655, 0.6218, 0.4766], ["Ca", 0.5341, 0.4648, 0.2816], ["Ca", 0.4732, 0.9056, 0.7954], ["O", 0.4197, 0.3987, 0.4434], ["O", 0.6336, 0.2314, 0.4229], ["O", 0.7318, 0.7424, 0.7121], ["Ca", 0.2392, 0.4335, 0.4155], ["Ca", 0.9335, 0.2637, 0.3013], ["Si", 0.5804, 0.0896, 0.4538], ["Ca", 0.5525, 0.4941, 0.7136], ["O", 0.9164, 0.169, 0.5639], ["Ca", 0.9602, 0.8155, 0.683], ["O", 0.0463, 0.0412, 0.7114], ["O", 0.7623, 0.5658, 0.249], ["Ca", 0.8281, 0.5959, 0.7875], ["O", 0.2477, 0.1379, 0.336], ["O", 0.8919, 0.5818, 0.4214], ["O", 0.2368, 0.0685, 0.4467], ["O", 0.6582, 0.6874, 0.3343], ["O", 0.3987, 0.4773, 0.8844], ["O", 0.064, 0.4414, 0.5593], ["Ca", 0.6779, 0.4516, 0.4366], ["Ca", 0.9418, 0.5212, 0.235], ["Si", 0.1704, 0.8129, 0.2888], ["Ca", 0.4647, 0.1899, 0.7239], ["Ca", 0.2109, 0.2959, 0.2927], ["Ca", 0.0251, 0.9608, 0.794], ["Ca", 0.8998, 0.3383, 0.6292], ["O", 0.1349, 0.7071, 0.2417], ["Ca", 0.0948, 0.5949, 0.7157], ["O", 0.4404, 0.9675, 0.429], ["Ca", 0.1437, 0.7465, 0.8194], ["O", 0.3817, 0.2463, 0.254], ["O", 0.7571, 0.8959, 0.5388], ["O", 0.8943, 0.9697, 0.6249], ["Ca", 0.401, 0.3925, 0.6137], ["Si", 0.7822, 0.525, 0.6156], ["O", 0.3446, 0.8943, 0.8652], ["O", 0.035, 0.3783, 0.6958], ["O", 0.5386, 0.1143, 0.5107], ["O", 0.9833, 0.6563, 0.8818], ["O", 0.5805, 0.113, 0.6159], ["H", 0.3601, 0.4505, 0.2014], ["H", 0.984, 0.066, 0.2369], ["H", 0.1207, 0.4042, 0.2141], ["H", 0.7696, 0.6337, 0.2251], ["H", 0.5201, 0.8532, 0.8936], ["H", 0.3684, 0.4893, 0.9176], ["H", 0.007, 0.7189, 0.9099], ["H", 0.8023, 0.5713, 0.8841]]}, "structure_after_r2scan": {"lattice_angstrom": [[11.424, 0.0, 0.0], [-5.712, 9.894, 0.0], [0.0, 0.0, 25.864]], "sites_fractional": [["W", 0.2326, 0.6364, 0.0606], ["Se", 0.8972, 0.3006, 0.9949], ["Se", 0.8967, 0.3011, 0.1245], ["W", 0.3971, 0.9686, 0.0604], ["Se", 0.0673, 0.6359, 0.996], ["Se", 0.0643, 0.6349, 0.1239], ["W", 0.2323, 0.135, 0.0609], ["Se", 0.8984, 0.8029, 0.9957], ["Se", 0.8988, 0.8025, 0.1251], ["W", 0.3983, 0.4685, 0.0608], ["Se", 0.0658, 0.1351, 0.996], ["Se", 0.0652, 0.1358, 0.1252], ["W", 0.565, 0.803, 0.0607], ["Se", 0.2308, 0.469, 0.9964], ["Se", 0.2297, 0.4679, 0.124], ["W", 0.5642, 0.3011, 0.0599], ["Se", 0.2316, 0.969, 0.9954], ["Se", 0.2311, 0.9682, 0.1258], ["W", 0.7325, 0.6356, 0.0603], ["Se", 0.3979, 0.303, 0.9962], ["Se", 0.3988, 0.3017, 0.1254], ["W", 0.8982, 0.9691, 0.0605], ["Se", 0.5653, 0.6361, 0.9965], ["Se", 0.5658, 0.6357, 0.1252], ["W", 0.7299, 0.1349, 0.0599], ["Se", 0.3985, 0.8026, 0.9958], ["Se", 0.3983, 0.8026, 0.1256], ["W", 0.8982, 0.4678, 0.0594], ["Se", 0.5629, 0.1343, 0.995], ["Se", 0.5639, 0.1352, 0.1249], ["W", 0.0655, 0.8031, 0.0603], ["Se", 0.7313, 0.468, 0.9953], ["Se", 0.7317, 0.4675, 0.1242], ["W", 0.0635, 0.3012, 0.06], ["Se", 0.7313, 0.9686, 0.9956], ["Se", 0.7317, 0.9697, 0.1251], ["O", 0.3999, 0.1656, 0.896], ["O", 0.3737, 0.8378, 0.5449], ["O", 0.1173, 0.8833, 0.635], ["O", 0.3116, 0.1266, 0.5727], ["O", 0.3925, 0.5926, 0.5004], ["Si", 0.042, 0.2528, 0.8278], ["O", 0.5633, 0.8486, 0.8714], ["O", 0.0674, 0.3109, 0.3622], ["Ca", 0.8254, 0.0319, 0.7034], ["O", 0.7329, 0.1687, 0.6918], ["Ca", 0.2365, 0.221, 0.8827], ["Ca", 0.8036, 0.6263, 0.3384], ["Ca", 0.9923, 0.5504, 0.4869], ["Ca", 0.4789, 0.948, 0.3451], ["O", 0.6094, 0.4518, 0.6392], ["O", 0.0731, 0.3942, 0.8542], ["Si", 0.5922, 0.0527, 0.6671], ["Ca", 0.9124, 0.439, 0.873], ["O", 0.5085, 0.7974, 0.2951], ["Ca", 0.5424, 0.2724, 0.5687], ["Si", 0.33, 0.1316, 0.2911], ["O", 0.1668, 0.304, 0.5801], ["Ca", 0.1348, 0.2721, 0.7176], ["O", 0.4581, 0.9919, 0.7041], ["O", 0.1915, 0.2937, 0.8031], ["Ca", 0.2926, 0.6492, 0.2639], ["Ca", 0.7626, 0.0469, 0.8462], ["Ca", 0.3249, 0.9344, 0.6217], ["Ca", 0.0722, 0.9801, 0.3836], ["O", 0.7443, 0.2359, 0.8448], ["O", 0.8685, 0.9613, 0.3977], ["Ca", 0.0532, 0.6108, 0.3678], ["Ca", 0.6608, 0.7606, 0.6194], ["O", 0.8799, 0.5486, 0.6622], ["O", 0.3371, 0.2993, 0.6921], ["Ca", 0.2738, 0.9631, 0.5052], ["O", 0.5047, 0.772, 0.3954], ["O", 0.2365, 0.9818, 0.2645], ["Si", 0.0513, 0.3115, 0.5453], ["O", 0.4545, 0.1283, 0.3203], ["O", 0.0313, 0.7972, 0.324], ["Ca", 0.231, 0.2138, 0.5076], ["Ca", 0.8364, 0.3151, 0.7591], ["O", 0.9276, 0.1818, 0.7822], ["O", 0.6044, 0.9237, 0.6461], ["O", 0.7698, 0.8055, 0.8138], ["Si", 0.4804, 0.5181, 0.4904], ["Si", 0.6607, 0.7779, 0.7677], ["O", 0.6135, 0.3883, 0.7616], ["O", 0.0086, 0.0189, 0.5375], ["Ca", 0.4008, 0.215, 0.3992], ["Ca", 0.7718, 0.9446, 0.3177], ["O", 0.7002, 0.5254, 0.8686], ["O", 0.6771, 0.0466, 0.4616], ["Ca", 0.8937, 0.1653, 0.4173], ["O", 0.0648, 0.7542, 0.519], ["O", 0.4751, 0.4207, 0.5373], ["O", 0.231, 0.7042, 0.6454], ["O", 0.0708, 0.294, 0.4841], ["O", 0.4186, 0.0944, 0.8029], ["Si", 0.8826, 0.0188, 0.5654], ["O", 0.3716, 0.5464, 0.3357], ["O", 0.0039, 0.7827, 0.7612], ["Ca", 0.3584, 0.7577, 0.4598], ["O", 0.2764, 0.7009, 0.7709], ["Ca", 0.6857, 0.8441, 0.4478], ["O", 0.3555, 0.4952, 0.2342], ["Si", 0.5058, 0.6969, 0.3416], ["O", 0.0778, 0.4388, 0.2427], ["Si", 0.3292, 0.0356, 0.8568], ["O", 0.8837, 0.4558, 0.3121], ["Ca", 0.1314, 0.078, 0.6227], ["O", 0.5184, 0.6385, 0.7823], ["O", 0.1614, 0.5945, 0.4345], ["Ca", 0.2979, 0.6226, 0.5789], ["O", 0.6441, 0.911, 0.7628], ["O", 0.7366, 0.1146, 0.3386], ["O", 0.8135, 0.6864, 0.6002], ["O", 0.9983, 0.1302, 0.8692], ["O", 0.1752, 0.0052, 0.8489], ["O", 0.7831, 0.4448, 0.5717], ["O", 0.4435, 0.608, 0.6406], ["Ca", 0.8872, 0.7783, 0.5179], ["O", 0.9484, 0.5225, 0.7937], ["Ca", 0.2855, 0.533, 0.8155], ["Ca", 0.5959, 0.995, 0.5525], ["O", 0.6044, 0.4276, 0.3536], ["O", 0.9696, 0.1108, 0.2717], ["Ca", 0.0509, 0.6872, 0.5999], ["O", 0.2562, 0.7905, 0.3243], ["Ca", 0.5981, 0.6583, 0.8705], ["Ca", 0.5854, 0.2965, 0.8427], ["Ca", 0.4079, 0.7452, 0.694], ["Ca", 0.6746, 0.2829, 0.3372], ["O", 0.6404, 0.6297, 0.4772], ["Ca", 0.5254, 0.4797, 0.2831], ["Ca", 0.4525, 0.9089, 0.7957], ["O", 0.4081, 0.4039, 0.4437], ["O", 0.6254, 0.2424, 0.4225], ["O", 0.7133, 0.7492, 0.7124], ["Ca", 0.2305, 0.4468, 0.4176], ["Ca", 0.9262, 0.279, 0.2998], ["Si", 0.5698, 0.1008, 0.4539], ["Ca", 0.5307, 0.4987, 0.7142], ["O", 0.8997, 0.1757, 0.5644], ["Ca", 0.9432, 0.8231, 0.6844], ["O", 0.0274, 0.0458, 0.7133], ["O", 0.7507, 0.5786, 0.2476], ["Ca", 0.8073, 0.6, 0.7854], ["O", 0.2386, 0.1495, 0.3367], ["O", 0.8816, 0.5905, 0.4203], ["O", 0.2213, 0.0748, 0.4469], ["O", 0.6499, 0.7008, 0.3339], ["O", 0.3823, 0.4784, 0.8843], ["O", 0.0475, 0.4486, 0.5599], ["Ca", 0.6663, 0.462, 0.4364], ["Ca", 0.9324, 0.5384, 0.2348], ["Si", 0.1614, 0.8268, 0.2875], ["Ca", 0.4449, 0.1941, 0.7258], ["Ca", 0.2037, 0.3095, 0.2957], ["Ca", 0.0087, 0.9672, 0.7956], ["Ca", 0.8822, 0.3442, 0.6302], ["O", 0.1263, 0.7238, 0.2393], ["Ca", 0.0788, 0.6017, 0.7166], ["O", 0.4289, 0.9809, 0.4285], ["Ca", 0.1231, 0.7493, 0.8216], ["O", 0.3721, 0.2606, 0.2546], ["O", 0.7408, 0.902, 0.5395], ["O", 0.8784, 0.9761, 0.6254], ["Ca", 0.3817, 0.3981, 0.6145], ["Si", 0.7642, 0.5304, 0.6186], ["O", 0.3272, 0.8953, 0.868], ["O", 0.0181, 0.3844, 0.6977], ["O", 0.5278, 0.1264, 0.5107], ["O", 0.9695, 0.6619, 0.8882], ["O", 0.5609, 0.1181, 0.6172], ["H", 0.3535, 0.4455, 0.2039], ["H", 0.99, 0.0758, 0.2413], ["H", 0.1167, 0.4195, 0.2132], ["H", 0.7597, 0.6515, 0.226], ["H", 0.4968, 0.8551, 0.8925], ["H", 0.3487, 0.4945, 0.9162], ["H", 0.998, 0.7347, 0.9126], ["H", 0.7892, 0.5813, 0.8846]]}, "definitions": "The barrier for holes is the channel's valence edge less the insulator's, and that for electrons is the insulator's conduction edge less the channel's. By our own rule, the glass's valence edge passes over one filled level for every 20 anions, which in oxides usually puts it 0.2 to 0.7 eV under the highest, and with nitrogen can put it further. Its conduction edge passes over up to as many empty levels that are spread over fewer than ten atoms.", "run_times": ["r²SCAN and HSE06 on the channel in our DFT code, 2 runs (3 to 12 atoms): 24 to 45 s each on 16 vCPUs (AMD EPYC, Intel Xeon).", "melt, quench and vibrations of the glass with PET-MAD, 6 runs (110 atoms): 2,308 to 2,383 s each on 4 vCPUs (AMD EPYC).", "r²SCAN relaxation of the glass in our DFT code, 6 runs (110 atoms): 135 to 1,179 s each on 16 vCPUs (AMD EPYC, Intel Xeon).", "levels of the glass in our DFT code, once with HSE06 and twice with dielectric-dependent PBE0, 6 runs (110 atoms): 240 to 661 s each on 16 vCPUs (AMD EPYC).", "melt and quench of the film with PET-MAD, 16 runs (144 atoms): 2,120 to 3,485 s each on 4 vCPUs (AMD EPYC).", "relaxation of the sheet on the film with PET-MAD and D3, 16 runs (180 atoms): 430 to 1,348 s each on 4 vCPUs (AMD EPYC).", "r²SCAN+rVV10 relaxation of the stack in our DFT code, 16 runs (180 atoms): 93 to 253 s each on 16 vCPUs (AMD EPYC, Intel Xeon)."]}